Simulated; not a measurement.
{"formula": "HgCdTe2", "space_group": "P3m1", "property": "surface energy and band edges", "of": {"face": "(1 0 -1 0)", "terminations": ["half a plane of HgTe, with CdTe at 1.33 Å beneath it as cut", "half a plane of HgTe, with CdTe at 2.66 Å beneath it as cut"]}, "method": {"name": "r²SCAN+rVV10 on a slab, with HSE06 for the band edges that are marked so", "program": "dft", "known_error": "In our tests on ten faces, ionisation energies were on average 0.4 eV off in HSE06 and 0.8 in r²SCAN, and up to 1.1 and 1.7 too low (MgO), and seven faces' affinities 0.3 and 0.4 eV off on average, and up to 0.9 and 1.2; the surface energy is untested."}, "notes": ["The cut leaves half of one plane on each side, and a face that ends in a whole plane can have very different values.", "The cut breaks 4.3 Cd–Te (2.82 Å) and 4.3 Hg–Te (2.83 Å) bonds per nm², for the two new faces together.", "The slab's two sides differ, so its energy and stress are their means, and any pair of numbers is in the order of the terminations.", "The slab is bare and stoichiometric. A learned potential (PET-OMat) chose its cut and starting positions, from which r²SCAN+rVV10 relaxed it, with its middle held. A reconstruction may have been missed.", "The remaining notes are on the crystal's structure and ground state.", "With spin–orbit coupling a gap in r²SCAN+rVV10 is usually too narrow, so it needn't be nearer the real one than the gap without."], "caution": "Some of these results are doubtful; see the notes after them.", "structure": {"cell": {"a": 4.606, "c": 7.556}, "sites": [["Hg", "1a", 0, 0, 0], ["Cd", "1b", "1/3", "2/3", 0.4985], ["Te", "1a", 0, 0, 0.3747], ["Te", "1b", "1/3", "2/3", 0.8731]], "relaxed_in": "r²SCAN+rVV10", "starting_structure": "a calculated one from the Open Quantum Materials Database", "slab": {"atoms": 48, "thickness_A": 23.9, "surface_cell": {"a": 7.56, "b": 9.21, "gamma": 90.0}}}, "values": {"mean_surface_energy_J_per_m2": 0.38, "ionisation_energy_eV": [5.19, 5.58], "electron_affinity_eV": [4.97, 5.36], "ionisation_energy_hse06_eV": [5.4, 5.81], "electron_affinity_hse06_eV": [4.79, 5.2], "mean_tensile_surface_stress_averaged_over_directions_N_per_m": 0.3, "outer_atoms_move_out_from_slab_middle_A": [{"Hg": -0.86, "Te": 0.1}, {"Hg": -1.07, "Te": 0.33}]}, "ground_state": {"method": "r²SCAN+rVV10", "program": "dft", "energy_above_hull_meV_per_atom": 9, "magnetic_order": "none"}, "notes_on_the_results": {"notes": ["Relaxing moves Hg atoms by up to 1.3 Å, so the values are of a face that has rearranged, and may no longer end as it was cut.", "The values leave out spin–orbit coupling, which takes the crystal's gap from 0.21 to 0.00 eV, and can move both band edges. If it inverts the bands, the real face may have states that cross the gap.", "Another cut of this face gives 0.27 J/m², as the mean of its two sides.", "The remaining notes are on the crystal's structure and ground state.", "In r²SCAN+rVV10, a gap as narrow as this crystal's is often half the real one, or less."]}, "run_times": {"this_property": ["The learned potential PET-OMat, first guess at the structure, which DFT may not use (4 atoms): 10 s on 4 vCPUs (AMD EPYC).", "The learned potential PET-OMat, screening and relaxations of candidate slabs, 4 runs (at most 128 atoms): from 30 s (1 face) to 2.0 min (12 faces) on 16 vCPUs, summing to 3.9 min.", "r²SCAN+rVV10 relaxation in a fixed cell, 10 runs (cell with vacuum): from 29 s (16 atoms, 15 k-points, 6 steps) to 5.4 min (64 atoms, 9 k-points, 11 steps) on 16 vCPUs (AMD EPYC), summing to 19 min.", "r²SCAN+rVV10 single point, 25 runs: from 21 s (28 atoms, 9 k-points, cell with vacuum) to 3.7 min (64 atoms, 30 k-points, cell with vacuum) on 16 vCPUs, summing to 39 min.", "r²SCAN+rVV10 single point, 8 runs: from 18 s (4 atoms, 240 k-points) to 1.9 min (4 atoms, 1,596 k-points) on 4 vCPUs (AMD EPYC), summing to 5.5 min.", "r²SCAN+rVV10 single point with band energies, 5 runs (cell with vacuum): from 70 s (24 atoms, 28 k-points, bands at 22 k-points) to 5.7 min (64 atoms, 12 k-points, bands at 12 k-points) on 16 vCPUs (AMD EPYC), summing to 17 min.", "r²SCAN+rVV10 single point with band energies, 2 runs (4 atoms, bands at 1 k-point): 8 s (144 k-points) and 8 s (196 k-points) on 4 vCPUs (AMD EPYC).", "HSE06 single point (4 atoms, 144 k-points): 12 s on 16 vCPUs (AMD EPYC).", "HSE06 single point with band energies (4 atoms, 144 k-points, bands at 4 k-points): 28 s on 16 vCPUs (AMD EPYC).", "HSE06 single point, 3 runs (cell with vacuum): from 10 min (16 atoms, 12 k-points) to 42 min (32 atoms, 6 k-points) on 16 vCPUs (AMD EPYC), summing to 83 min.", "HSE06 single point (48 atoms, 4 k-points, cell with vacuum): 74 min on 32 vCPUs (AMD EPYC).", "Together these used 83 vCPU-hours.", "These runs were for 7 cuts of its faces together."]}}